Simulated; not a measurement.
{"formula": "K4CoO4", "space_group": "P4_2/nmc", "property": "orbital make-up of the electronic states", "method": {"name": "r²SCAN+U (U = 2.3 eV on Co), with Löwdin's projections of the states", "program": "our DFT code", "known_error": "In our tests on eleven compounds of Cr to Ni, VASP's U, which acts on other orbitals than our DFT code's, gave the d states 1 to 9 points more of the valence edge, in one made the lowest empty state another band's, and moved the d states' centre up by up to 0.4 eV and the anion's p down by up to 0.6 in the five where those were compared, while another choice of orbitals often changes a share by 10 to 60% of itself."}, "notes": ["Our DFT code projects the states on free atoms' orbitals, made orthogonal by Löwdin's method, and our own script averages over energy, so counts and shares are approximate.", "A shell's centre is the mean energy of the middle 80% of its filled states, over all its element's atoms, and its marks are the means around their 10% and 90% points. Its count includes its share of the bonds, so a formally empty shell has one too.", "What a shell has below the lowest energy that is counted, as in the 2s bands of N, O and F, is left out, so its count can be short.", "Energies are from the valence-band top, and states are counted down to −12 eV, or −17 for K 3p. A shell may have gaps between its marks, so its centre is a mean and needn't be a level. Weight in a distant band can pull a mark far out, and the centre too.", "The U lowers the filled states of the shell that it acts on and raises the empty ones, so these figures depend on its size.", "The shares of the highest filled and the lowest empty state are means over any states that are degenerate with them. Those within 0.3 eV can differ, since a flatter band nearby can outweigh that state.", "The rest of the states lies in shells that aren't named, such as most elements' outer s, or in no orbital, as between the atoms. Most metals' empty p shells aren't projected on, so their neighbours' counts and shares take in part of that weight.", "The remaining notes are on the crystal's structure and ground state.", "In our tests on oxides, the gap in r²SCAN with a U missed measured ones by 0.5 eV on average, and was about as often too wide as too narrow.", "r²SCAN+U can choose the wrong magnetic order, or give one to a crystal that really has none."], "caution": "The crystal's structure or ground state is in some doubt; see the notes after the results.", "values": {"filled_shells": {"K 3p": {"electrons_per_atom": 6.0, "centre_eV": -12.73, "lower_mark_eV": -13.1, "upper_mark_eV": -12.5}, "Co 3d": {"electrons_per_atom": 6.7, "centre_eV": -4.7, "lower_mark_eV": -6.1, "upper_mark_eV": -1.2}, "O 2p": {"electrons_per_atom": 5.2, "centre_eV": -1.4, "lower_mark_eV": -3.1, "upper_mark_eV": -0.1}}, "shares_within_0.3_eV_of_the_valence_band_top_percent": {"O 2p": 87, "Co 3d": 8, "the rest": 4}, "shares_within_0.3_eV_of_the_conduction_band_bottom_percent": {"Co 3d": 68, "O 2p": 28, "the rest": 4}, "shares_of_the_highest_filled_state_percent": {"O 2p": 84, "Co 3d": 13, "the rest": 3}, "shares_of_the_lowest_empty_state_percent": {"Co 3d": 69, "O 2p": 27, "the rest": 4}}, "structure": {"origin_choice": 2, "cell": {"a": 7.332, "c": 5.906}, "sites": [["K", "8g", 0.25, 0.0316, 0.6211], ["Co", "2a", 0.75, 0.25, 0.75], ["O", "8g", 0.25, 0.5491, 0.0715]], "relaxed_in": "r²SCAN+U (U = 2.3 eV on Co)", "starting_structure": "a calculated one from the Alexandria database"}, "ground_state": {"method": "r²SCAN+U", "program": "our DFT code", "energy_above_hull_meV_per_atom": 20, "magnetic_order": "antiferromagnetic"}, "notes_on_the_results": {"notes": ["The highest energy at which K 3p holds most of the states is −12.38 eV, and the next band begins 6.25 eV above that.", "The remaining notes are on the crystal's structure and ground state.", "The crystal lies 20 meV per atom above another structure of this formula, one built by analogy with a form of K₄CrO₄, in space group P-1."]}, "run_times": {"this_property": ["Our DFT code, r²SCAN+U single point with density of states (18 atoms, 80 k-points, 640-point k-mesh for the density of states, spin-polarised): 2.3 min on 16 vCPUs (Intel Xeon)."]}}